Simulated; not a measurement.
{"formula": "Ce2CdN2Se2", "space_group": "P4_2/nmc", "property": "effective masses", "method": {"name": "r²SCAN without spin–orbit coupling or phonons, as the bare bands' conductivity masses, averaged over each edge's carriers at 300 K", "program": "The DFT code and BoltzTraP2 26.3.1"}, "notes": ["A carrier's mass is the harmonic mean over directions.", "The distance to the next band is the least at one k-point, among the states within 0.1 eV of the edge.", "Spin–orbit coupling splits a degenerate valence top, and can make the holes' density-of-states mass lighter.", "Values are capped at 50 mₑ. A heavier mass is only rough, and the interpolation's noise can make it far too light."], "caution": "Some of these results are doubtful; see the notes after them.", "values": {"electron_mass_mₑ": 17, "electron_masses_by_direction_mₑ": {"in the ab plane": 13, "along c": "over 50"}, "electron_density_of_states_mass_mₑ": 20, "effective_density_of_conduction_states_at_300_K_per_cm3": 2.2e+21, "conduction_bottom_at": "X", "distance_to_the_next_conduction_band_eV": 0.0, "hole_mass_mₑ": 0.84, "hole_masses_by_direction_mₑ": {"in the ab plane": 0.7, "along c": 1.4}, "hole_density_of_states_mass_mₑ": 1.5, "effective_density_of_valence_states_at_300_K_per_cm3": 4.4e+19, "valence_top_at": "Γ", "distance_to_the_next_valence_band_eV": 0.0}, "structure": {"origin_choice": 2, "cell": {"a": 3.954, "c": 18.704}, "sites": [["Ce", "4d", 0.25, 0.25, 0.0606], ["Cd", "2a", 0.75, 0.25, 0.75], ["N", "4c", 0.75, 0.25, 0.5009], ["Se", "4d", 0.25, 0.25, 0.3453]], "relaxed_in": "r²SCAN", "starting_structure": "a calculated one, made by putting other elements into a structure from the Materials Project or the Crystallography Open Database and relaxing it with the learned potential PET-OMat"}, "ground_state": {"method": "r²SCAN", "program": "dft", "energy_above_hull_meV_per_atom": 18, "magnetic_order": "none"}, "notes_on_the_results": {"notes": ["Electrons, whose edge lies at X: 12.6 mₑ in the ab plane and 51 along c, with a harmonic mean of 16.8. Their density-of-states mass, with all bands and valleys, is 20.0 mₑ. Two bands meet at the edge, to within 5 meV.", "Two bands meet at the valence top, to within 5 meV.", "HSE06 puts the conduction bottom at Γ, so the electrons' masses may differ from these.", "The conduction band may be cerium's 4f, which r²SCAN misplaces.", "The remaining notes are on the crystal's structure and ground state.", "At its size, the gap in r²SCAN is typically 20 to 40% too narrow, by our tests, and can be under half the real one."], "on_the_method": {"known_error": "We have no test on bands as narrow as its electrons', whose masses depend strongly on the functional, and whose real carriers often hop as small polarons."}}, "run_times": {"this_property": ["r²SCAN single point with band energies, 2 runs (14 atoms, 32 k-points): 16 s (bands at 1 k-point) and 32 s (bands at 40 k-points) on 4 vCPUs (Intel Xeon).", "r²SCAN single point with band energies, 5 runs (14 atoms, 32 k-points): from 9 s (bands at 132 k-points) to 29 s (bands at 320 k-points) on 16 vCPUs (Intel Xeon), summing to 97 s.", "BoltzTraP2, band interpolation and Boltzmann transport (14 atoms, 28 bands, 351 irreducible k-points): 21 s on 4 vCPUs (Intel Xeon).", "Together these used 30 vCPU-minutes."]}}